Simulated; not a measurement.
{"formula": "Ca6SeS5", "space_group": "C2/m", "property": "large polarons", "method": {"name": "r²SCAN, by Fröhlich's model and Feynman's solution of it, from the band masses, the Born charges and the vibrations at Γ", "program": "dft", "known_error": "In our tests on six simple semiconductors and halides, the electrons' coupling lay within 20% of the value that follows from measurements in five (listed by Devreese, arXiv:cond-mat/0004497) and was half of it in CuCl (whose measured phonon we took from memory), and holes, edges of d or f bands and compounds of Pb, Bi or Po weren't tested."}, "notes": ["Spin–orbit coupling is left out. Where an edge is made of the levels of Se, other than s levels, it can change that carrier's mass severalfold, and the other values change with the mass.", "Masses are in electron masses, at the polar phonons' energy from each band edge, and α is the Fröhlich coupling. The model leaves out short-range forces, which can trap a carrier whatever its α.", "Here k is in the reciprocal vectors of the cell that is given.", "The remaining notes are on the crystal's structure and ground state.", "The gap in r²SCAN is typically 20 to 30% too narrow, by our tests."], "caution": "Some of these results are doubtful; see the notes after them.", "values": {"electron_frohlich_coupling": null, "electron_polaron_binding_meV": null, "electron_polaron_mass_m_e": null, "hole_frohlich_coupling": 1.92, "hole_polaron_binding_meV": 81, "hole_polaron_mass_m_e": 1.2, "mean_longitudinal_polar_phonon_meV": 41}, "structure": {"cell": {"a": 7.027, "b": 12.169, "c": 7.025, "beta": 109.48}, "sites": [["Ca", "4i", 0.2548, 0, 0.7464], ["Ca", "8j", 0.2461, 0.3303, 0.7476], ["Se", "2a", 0, 0, 0], ["S", "2d", 0, 0.5, 0.5], ["S", "4g", 0, 0.3334, 0], ["S", "4h", 0, 0.166, 0.5]], "relaxed_in": "r²SCAN", "starting_structure": "a calculated one from the Alexandria database"}, "ground_state": {"method": "r²SCAN", "program": "dft", "energy_above_hull_meV_per_atom": 5, "magnetic_order": "none"}, "notes_on_the_results": {"notes": ["ε∞ is 4.68 and ε₀ is 11.0, and 1/ε∞ − 1/ε₀, as a mean over directions, is 0.123. The longitudinal polar modes that screen most lie at about 42 meV.", "Electrons, at the zone-boundary point k = (0.5, 0.5, −0.5): the conductivity mass is 0.42, and α uses ⟨√m⟩² = 0.47. Summed over the polar modes, α is 1.52, and with a mean phonon of 41 meV the length √(ħ/2mω) is 14.1 Å. The polaron is bound by 64.1 meV, and its mass is 0.58. With the band's anisotropy, the coupling is taken to add to the polaron's mass as α = 1.72 would in a round band. By direction and band, the masses run from about 0.31 to 1.4 or more, so one mass stands for them only roughly. None of these numbers for the electrons counts as a value, since in r²SCAN another valley at the zone-boundary point k = (0, 1, 0), or a flat stretch of the band, lies within 0.05 eV of their edge, and the model leaves that out.", "Holes, at Γ: the conductivity mass is 0.83, and α uses ⟨√m⟩² = 0.74, over 3 bands. Summed over the polar modes, α is 1.92, and with a mean phonon of 41 meV the length √(ħ/2mω) is 11.2 Å. The polaron is bound by 81.2 meV, and its mass is 1.2. The bands' mixing, which is left out, would make the polaron heavier. By direction and band, the masses run from about 0.26 to 1.2 or more, so one mass stands for them only roughly."]}, "run_times": {"this_property": ["r²SCAN DFPT Γ-point phonons, permittivity and Born charges with their ground state (12 atoms, 36 k-points, further k-points of its own for the field's response): 42 s on 16 vCPUs (Intel Xeon).", "r²SCAN single point with band energies, 2 runs (12 atoms, 36 k-points): 17 s (bands at 189 k-points) and 18 s (bands at 105 k-points) on 16 vCPUs (Intel Xeon).", "r²SCAN single point with band energies, 2 runs (12 atoms, 36 k-points, bands at 5 k-points): 11 to 15 s each on 4 vCPUs (Intel Xeon).", "Together these used 22 vCPU-minutes."]}}